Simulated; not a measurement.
{"formula": "Rb4K3AgF8", "space_group": "R-3m", "property": "refractive index and optical absorption", "method": {"name": "r²SCAN by independent particles, moved to HSE06's gap, without excitons, local fields, phonons or spin–orbit coupling", "program": "dft", "known_error": "In our tests on 54 crystals with direct gaps over 1.2 eV, it missed the refractive index measured below the gap by 3% on average, while Abbe numbers were about a quarter too high, and absorption near the edge was often only half the measured."}, "notes": ["The onsets rest on HSE06's gap, which is too narrow in such halides, and leave out excitons, which lower a real edge and so take back part of that error. In our tests on five, that gap lay from 1.5 eV under the measured edge of absorption to 0.3 above it.", "The remaining notes are on the crystal's structure and ground state.", "r²SCAN puts Cu's and Ag's filled d levels too high, so such a compound's gap is typically 1 to 2 eV too narrow, and can close."], "caution": "Some of these results are doubtful; see the notes after them.", "values": {"refractive_index_at_long_wavelengths": 1.46, "electronic_permittivity": 2.12, "refractive_index_at_589_nm": 1.46, "birefringence_at_long_wavelengths": 0.0, "birefringence_at_589_nm": 0.0, "abbe_number": 81, "onset_of_direct_absorption_at_1_per_μm_eV": 7.13, "onset_above_band_gap_eV": 1.8, "onset_of_direct_absorption_at_10_per_μm_eV": 7.62, "direct_absorption_at_589_nm_per_μm": 0, "efficiency_of_an_ideal_solar_cell_0.5_μm_thick_by_direct_absorption_percent": 0.0}, "structure": {"cell": {"a": 7.654, "c": 18.755}, "sites": [["Rb", "3a", 0, 0, 0], ["Rb", "9e", 0.5, 0, 0], ["K", "9d", 0.5, 0, 0.5], ["Ag", "3b", 0, 0, 0.5], ["F", "6c", 0, 0, 0.2447], ["F", "18h", 0.1629, 0.8371, 0.5763]], "relaxed_in": "r²SCAN", "starting_structure": "a calculated one from the Alexandria database"}, "ground_state": {"method": "r²SCAN", "program": "dft", "energy_above_hull_meV_per_atom": 27, "magnetic_order": "none"}, "notes_on_the_results": {"notes": ["Every transition is moved up by 1.49 eV, which makes the least direct gap 5.41 eV, as in HSE06. The band gap in HSE06 is 5.32 eV, and without phonons nothing is absorbed between the two. The calculated cell is nearly 4 copies of a smaller one, whose bands it folds together, so the least direct gap here may be an indirect gap of that smaller cell.", "The transition across r²SCAN's least direct gap, at Γ in this cell's folded zone, is forbidden or nearly so: its Kane energy 2|p|²/m is under 0.01 eV. The first transition at that point whose mean Kane energy is 1 eV or more lies 1.72 eV higher.", "Direct absorption that is under 1 per μm, but can still matter in a thick piece, begins at the least direct gap of 5.41 eV.", "The polarisations' onsets lie close together: their spread, from where one reaches 1 per μm to where all do, is 0.03 eV.", "Up to 12 eV, the mean ε₂, smoothed by 0.1 eV, has peaks of 1.3 at 8.1 eV and 1.3 at 11.8 eV.", "Spin–orbit coupling, which is left out, narrows the band gap by 0.07 eV, and may move the onsets by as much.", "The remaining notes are on the crystal's structure and ground state.", "The crystal's relaxation began in space group C2/m with 16 atoms in the primitive cell, and ended within 0.03 Å of the higher symmetry of space group R-3m."]}, "run_times": {"this_property": ["HSE06 single point with band energies (16 atoms, 16 k-points, bands at 4 k-points): 26 s on 16 vCPUs (Intel Xeon).", "r²SCAN single point with independent-particle optics (16 atoms, 60 k-points, 131 bands, k·p interpolation between the k-points): 2.2 min on 4 vCPUs (Intel Xeon).", "r²SCAN single point with independent-particle optics (16 atoms, 60 k-points, 1 k-point for the optics, 33 empty bands): 49 s on 4 vCPUs (Intel Xeon).", "Together these used 19 vCPU-minutes."]}}